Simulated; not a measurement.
{"formula": "GdVO4", "space_group": "I4_1/amd", "property": "the elastic constants, and the bulk, shear and Young's moduli, in HSE06", "method": {"name": "small strains in HSE06, starting from the crystal as relaxed in HSE06", "program": "dft", "run_in": "HSE06", "as_run": ["The DFT code strained the relaxed crystal in HSE06. Its stresses aren't corrected for its coarse k-mesh, since we make no such correction for a magnetic insulator."], "in_general": "The crystal is relaxed in HSE06, with D3 dispersion if its ground state is in HSE06+D3 or has layers, chains or molecules, and strained slightly along each independent direction, in its magnetic order. Each cell's atoms are relaxed on a coarse k-mesh, and r²SCAN's change of stress on a fine one corrects for that, except in magnetic, correlated or nearly gapless insulators. The moduli are Hill's means at 0 K. The DFT code relaxes the crystal and each strained cell's atoms, and gives the stresses. Our own scripts combine them and fit the constants."}, "notes": ["The DFT code strained the relaxed crystal in HSE06. Its stresses aren't corrected for its coarse k-mesh, since we make no such correction for a magnetic insulator."], "caution": "Some of these results are doubtful; see the notes after them.", "structure": {"origin_choice": 2, "cell": {"a": 7.222, "c": 6.325}, "sites": [["Gd", "4a", 0, 0.75, 0.125], ["V", "4b", 0, 0.25, 0.375], ["O", "16h", 0, 0.069, 0.2041]], "relaxed_in": "HSE06", "starting_structure": "a measured one from the Crystallography Open Database"}, "values": {"bulk_modulus_in_HSE06_in_GPa": 130, "shear_modulus_in_HSE06_in_GPa": 49, "Young's_modulus_in_HSE06_in_GPa": 131}, "notes_on_the_results": {"notes": ["Elastic constants in GPa (atoms relaxed under strains of about 1%, x along a and y in the plane of a and b): C₁₁ = 231, C₁₂ = 42.3, C₁₃ = 84.7, C₃₃ = 317, C₄₄ = 46.9, C₆₆ = 15.5.", "A polycrystal, by Hill's mean: bulk modulus 130 GPa, shear modulus 49.2 GPa, Young's modulus 131 GPa, Poisson's ratio 0.33. The crystal is so anisotropic that the mean is only a rough guide, since Reuss's and Voigt's bounds put the shear modulus between 38.8 and 59.7 GPa."]}, "run_times": {"this_calculation": ["HSE06 relaxation in a fixed cell for the elastic constants, 5 runs (12 atoms, 3×3×3 k-mesh, spin-polarised): from 25 s (2 steps) to 48 s (6 steps) on 16 vCPUs, summing to 2.7 min."]}}